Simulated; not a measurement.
{"formula": "Rb2TlCu2F7", "space_group": "I4/mmm", "property": "magnetic ground state among collinear orders", "method": {"name": "r²SCAN", "program": "dft", "known_error": "On oxides and halides that come out as metals without a U in our tests, it told rightly whether a magnet has a net moment or is an antiferromagnet in 25 of 44, and gave moments to 32 of 38 that have no magnetic order. Its competing phases and elements may have used any of our builds. Put on one zero, their energies agreed within 0.13 meV per atom in nine of ten, but about one magnetic run in fifty ended in another state."}, "notes": ["The moments are spins alone, and a site's is that within a sphere whose radius is about 0.4 of its atom's shortest bond.", "A label such as F2 counts that element's sites, in the structure's order.", "The values with spin–orbit coupling rest on a further run, with no atom moved and the spins started along c. All the others leave it out.", "Without a U, r²SCAN can turn an insulating oxide or halide with moments into a metal.", "r²SCAN can give a metal moments that are too large, or that the real one lacks, and can choose the wrong order."], "caution": "Some of these results are doubtful; see the notes after them.", "structure": {"cell": {"a": 4.175, "c": 21.237}, "sites": [["Rb", "4e", 0, 0, 0.1829], ["Tl", "2a", 0, 0, 0], ["Cu", "4e", 0, 0, 0.4073], ["F", "2b", 0, 0, 0.5], ["F", "4e", 0, 0, 0.3167], ["F", "8g", 0, 0.5, 0.0935]], "relaxed_in": "r²SCAN", "starting_structure": "a calculated one from the Alexandria database"}, "values": {"magnetic_order": "antiferromagnetic", "kind_of_order_is_decided_in_this_method": true, "net_moment_μB_per_formula_unit": 0.0, "site_moments_μB": {"Cu": [0.75, -0.75], "F2": [0.07, -0.07], "F3": [0.06, -0.06]}, "with_spin_orbit": {"sizes_of_spin_moments_μB": {"Cu": 0.75}}, "without_it_on_the_same_k_points": {"sizes_of_spin_moments_μB": {"Cu": 0.75}}, "list_of_orders": [{"order": "the ground state's order (spins opposed in all of the Cu–Cu pairs at 3.98 Å, none at 4.15 Å and all at 7.34 Å)", "energy_meV_per_magnetic_atom": -13.0}, {"order": "spins opposed in all of the Cu–Cu pairs at 3.98 Å, none at 4.15 Å and none at 7.34 Å", "energy_meV_per_magnetic_atom": -13.0}, {"order": "parallel spins", "energy_meV_per_magnetic_atom": 0}, {"order": "spins opposed in none of the Cu–Cu pairs at 3.98 Å, none at 4.15 Å and all at 7.34 Å", "energy_meV_per_magnetic_atom": 0.0}, {"order": "spins opposed in all of the Cu–Cu pairs at 3.98 Å, all at 4.15 Å and half at 7.34 Å", "energy_meV_per_magnetic_atom": 34}]}, "ground_state": {"method": "r²SCAN", "program": "dft", "energy_above_hull_meV_per_atom": 45}, "notes_on_the_results": {"notes": ["By their coarse meshes of k-points, the list's energies can be several meV off.", "Spins are opposed in all of the Cu–Cu pairs at 3.94 Å and in none at 4.18 Å. The spins form alternating (001) layers, 3.9 to 6.7 Å apart. The pairs that F bridges at over 140° are Cu–F–Cu at 3.94 Å (180°), all opposed; and Cu–F–Cu at 4.18 Å (179°), all parallel.", "This is the lowest state found from nine collinear starts. The list's distances and energies, per Cu, are from rougher runs with fewer k-points, on the structure relaxed from parallel spins. With the two compared states relaxed and with the full k-points, this state lies 16.0 meV per Cu below parallel spins. The list leaves out further states, from +21 up.", "The Cu ions lie on a symmetry axis and, by a rough count from the net moment, may have their d level partly filled, and no run started from a Jahn–Teller distortion that alternates from ion to ion. So r²SCAN could have missed a gap that needs such a distortion, or an order of the orbitals or charges."]}}